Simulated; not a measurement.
{"formula": "C12H12DyNaO12", "space_group": "C222_1", "property": "band gap", "method": {"name": "HSE06, without phonons or spin–orbit coupling", "program": "our DFT code", "known_error": "In our tests on six semiconductors with 4f electrons in the core, HSE06's gap was narrower than the measured one, mostly an edge of absorption, by 0.35 eV on average and by up to 0.6."}, "notes": ["Real 4f levels can lie within the gap, and absorb light below it.", "Coordinates of k are in the reciprocal axes of the conventional cell.", "The remaining notes are on the crystal's structure and ground state.", "Dy is calculated as trivalent, with its 4f electrons held in the core, so their moment and levels are left out. Its PAW file is pslibrary's, regenerated with an added f projector that was set by agreement with VASP."], "values": {"band_gap_eV": 3.77, "gap_type": "direct", "valence_top_at": "zone-boundary point k = (0, 1, 0)", "conduction_bottom_at": "zone-boundary point k = (0, 1, 0)", "least_direct_gap_eV": 3.77}, "structure": {"cell": {"a": 6.783, "b": 30.281, "c": 7.385}, "sites": [["Na", "4b", 0, 0.1418, 0.25], ["Dy", "4b", 0, 0.6955, 0.25], ["H", "8c", 0.1106, 0.3497, 0.3838], ["H", "8c", 0.1082, 0.0985, 0.9119], ["H", "8c", 0.1201, 0.1037, 0.5958], ["H", "8c", 0.1846, 0.0305, 0.7618], ["H", "8c", 0.1845, 0.0516, 0.2425], ["H", "8c", 0.223, 0.2914, 0.2285], ["C", "4b", 0, 0.4153, 0.25], ["C", "4b", 0, 0.4645, 0.25], ["C", "4b", 0, 0.5563, 0.25], ["C", "4b", 0, 0.6052, 0.25], ["C", "8c", 0.0917, 0.2866, 0.3122], ["C", "8c", 0.1085, 0.2432, 0.4128], ["C", "8c", 0.1785, 0.4667, 0.7453], ["C", "8c", 0.178, 0.4877, 0.2564], ["O", "8c", 0.0096, 0.1007, 0.5138], ["O", "8c", 0.043, 0.2419, 0.5709], ["O", "8c", 0.0773, 0.3207, 0.4437], ["O", "8c", 0.1595, 0.395, 0.284], ["O", "8c", 0.1617, 0.3737, 0.7545], ["O", "8c", 0.1835, 0.2105, 0.3315]], "relaxed_in": "r²SCAN+rVV10", "starting_structure": "a measured one from the Crystallography Open Database"}, "ground_state": {"method": "r²SCAN+rVV10", "program": "our DFT code", "energy_above_hull_meV_per_atom": 133, "band_gap_eV": 3.04, "magnetic_order_without_4f_moments": "none"}, "run_times": {"this_property": ["Our DFT code, HSE06 single point with band energies (76 atoms, 9 k-points, bands at 5 k-points): 8.9 min on 16 vCPUs (AMD EPYC)."]}}